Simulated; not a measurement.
{"formula": "CsAlVF6", "space_group": "Imma", "property": "band gap", "method": {"name": "HSE06, without phonons or spin–orbit coupling", "program": "dft", "known_error": "In our tests on 44 magnetic insulators of 3d metals, HSE06 missed the measured gap, mostly an edge of absorption, by 0.7 eV on average, and was usually too wide."}, "notes": ["The least direct gap is taken within one spin.", "Excitations within a partly filled d shell can absorb light far below this gap.", "Coordinates of k are in the reciprocal axes of the conventional cell.", "The remaining notes are on the crystal's structure and ground state.", "r²SCAN+U can choose the wrong magnetic order, or give one to a crystal that really has none."], "caution": "The crystal's structure or ground state is in some doubt; see the notes after the results.", "structure": {"cell": {"a": 7.109, "b": 7.398, "c": 10.164}, "sites": [["Cs", "4e", 0, 0.25, 0.6157], ["Al", "4c", 0.25, 0.25, 0.25], ["V", "4a", 0, 0, 0], ["F", "4e", 0, 0.25, 0.2893], ["F", "4e", 0, 0.25, 0.9103], ["F", "16j", 0.2163, 0.078, 0.1278]], "relaxed_in": "r²SCAN+U (U = 1 eV on V)", "starting_structure": "a calculated one from the Alexandria database"}, "values": {"band_gap_eV": 3.49, "gap_type": "indirect", "valence_top_at": "zone-boundary point k = (0, 0, 1)", "conduction_bottom_at": "Γ", "least_direct_gap_eV": 3.54, "least_direct_gap_at": "Γ", "sizes_of_the_largest_moments_within_atomic_spheres_μB": {"V": 2.27}}, "ground_state": {"method": "r²SCAN+U", "program": "dft", "energy_above_hull_meV_per_atom": 0, "band_gap_eV": 2.57, "magnetic_order": "ferromagnetic", "kind_of_order_is_decided_in_this_method": false}, "notes_on_the_results": {"notes": ["Both edges belong to the majority spin.", "The remaining notes are on the crystal's structure and ground state.", "The magnetic order is undecided, since the lowest states are too close to rank with confidence.", "The gap depends on the order: in r²SCAN+U and on the same k-points, another state, with opposed spins and no net moment, has a gap that is 0.12 eV wider."]}, "run_times": {"this_property": ["HSE06 single point with band energies (18 atoms, 3×3×3 k-mesh, bands at 5 k-points, spin-polarised): 98 s on 16 vCPUs (Intel Xeon)."]}}